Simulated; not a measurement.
{"material": "amorphous Al₅₆Si₄₄ oxide", "family": "silicate glasses and oxynitrides", "design": {"base": "Si", "second": "Al", "second_percent": 56, "third": null, "third_percent": 0, "fourth": null, "fourth_percent": 0, "nitrogen": 0}, "nominal_atomic_percent": {"Al": 20.59, "O": 63.24, "Si": 16.18}, "method": "One cell of this glass, which learned potentials quenched from the melt and DFT then relaxed. One cell's values scatter about the glass's. Springs kept the hot anions from pairing. So fast a quench leaves more disorder than a real glass has, and the composition may really crystallise or unmix. VASP then calculated the cells in r²SCAN+rVV10 at one k-point, without spin. A cell counts as relaxed if no force is over 0.15 eV/Å. A learned potential proposes how the ions follow a strain or a field, and directions in which it slides are pinned. That can leave one cell's modulus a fifth too high. The moduli are Voigt's averages, an upper bound. Neighbours are counted within 1.32 times the cation's usual distance to its three nearest anions, and their means are over the cations. The mean bond length averages each kind of bond's median. The formation energy is from the elements' crystals and molecules, whose runs had their own cutoff and k-meshes, with no correction. The electrons' responses are plain r²SCAN's. The spectrum is of independent electrons on a finer mesh, with the empty bands raised by HSE06's shift. Tauc's line is fitted where α is 30,000 to 200,000 per cm, and no gap is given where it ends well below the cells' lowest transitions. The index is at 633 nm, from ε∞ in a finite field, with that spectrum's dispersion.", "check_against_measurements": {"summary": "Against measurements on dense films and bulk glasses of oxides and oxynitrides, this method's mean error, and its root-mean-square error in a change, were: density 1% low and 5% (45 cases); Young's modulus 18% low and 21% (29 cases); index 1% high and 3% (34 cases); dielectric constant κ 3% low and 37% (76 cases); Tauc gap 13% low and 23% (31 cases, and 1 with no value). Over amorphous materials of all sorts, they were 1% high and 2% for 50 bond lengths, and 1% high and 13% for 53 coordination numbers. No formation energy or thermal conductivity was compared.", "properties": {"density": {"bar": "met", "least_change_taken_as_resolved": "12%"}, "Young's modulus": {"bar": "missed, with an error in a change of 21% (23% among films), against a bar of 11% and 64% for predicting no change", "least_change_taken_as_resolved": "26%"}, "refractive index": {"bar": "missed, with an error in a change of 4.1% among films, against a bar of 3.5% and 19% for predicting no change", "least_change_taken_as_resolved": "7%"}, "dielectric constant κ": {"bar": "missed, with an error in a change of 37% (45% among films), against a bar of 15% and 90% for predicting no change", "least_change_taken_as_resolved": "57%"}, "Tauc gap": {"bar": "missed, with an error in a change of 23%, against a bar of 9% and 39% for predicting no change", "least_change_taken_as_resolved": "26%"}, "mean bond length": {"bar": "missed, with an error in a change of 2.7% among films, against a bar of 2% and 22% for predicting no change", "least_change_taken_as_resolved": "4%"}, "mean coordination number": {"bar": "missed, with an error in a change of 13% (15% among films), against a bar of 10% and 69% for predicting no change", "least_change_taken_as_resolved": "17%"}}}, "atoms_in_the_cell": {"Al": 20, "O": 62, "Si": 16}, "density_g_per_cm3": 2.694, "youngs_modulus_gpa": 105.65, "mean_coordination": 4.222, "mean_bond_length_angstrom": 1.721, "formation_energy_ev_per_atom": -3.056, "static_dielectric_constant": 5.914, "refractive_index": 1.577, "tauc_gap_ev": 6.428, "bulk_modulus_gpa": 75.236, "shear_modulus_gpa": 41.727, "electronic_dielectric_constant": 2.454, "hse06_gap_between_levels_at_gamma_ev": 5.64, "failures": [], "structure_from_the_learned_potential": {"cubic_cell_side_angstrom": 10.697, "positions_angstrom": {"Al": [[5.548, 1.579, 1.935], [4.197, 5.29, 4.292], [9.212, 8.794, 1.618], [2.566, 9.258, 8.2], [7.249, 0.508, 0.472], [0.083, 5.131, 4.601], [10.591, 1.726, 0.487], [2.671, 2.864, 8.614], [7.651, 8.29, 10.049], [7.443, 4.995, 3.627], [6.007, 5.889, 6.251], [3.666, 0.427, 10.45], [1.252, 4.927, 10.343], [10.366, 1.088, 3.324], [5.713, 10.076, 8.615], [1.659, 1.11, 5.986], [9.457, 7.266, 4.37], [1.341, 7.942, 10.501], [1.807, 7.562, 3.254], [8.485, 1.235, 8.924]], "O": [[9.273, 10.362, 2.929], [0.526, 3.504, 0.608], [8.918, 1.342, 10.649], [9.741, 5.232, 1.794], [3.276, 1.165, 5.426], [3.95, 3.813, 7.973], [0.452, 6.817, 4.084], [3.056, 6.943, 4.338], [8.773, 7.863, 2.962], [4.023, 5.261, 2.579], [0.543, 6.462, 10.188], [6.048, 5.504, 4.572], [2.27, 7.108, 1.595], [9.775, 2.455, 2.295], [0.526, 4.753, 6.206], [9.427, 7.783, 6.039], [5.215, 0.435, 0.611], [5.856, 8.5, 9.611], [5.75, 1.947, 5.357], [1.528, 10.645, 7.387], [4.294, 6.139, 6.186], [7.255, 3.274, 3.617], [0.423, 1.182, 4.819], [6.731, 2.395, 0.766], [8.01, 9.567, 0.524], [6.913, 0.484, 2.426], [0.666, 1.063, 9.751], [0.945, 9.173, 9.133], [9.708, 3.371, 7.909], [8.187, 1.128, 4.692], [1.356, 4.153, 8.779], [0.766, 4.135, 3.363], [7.927, 3.267, 6.159], [9.596, 0.23, 8.061], [4.89, 8.509, 5.204], [1.698, 9.305, 3.159], [3.975, 10.292, 8.827], [8.53, 7.197, 0.41], [4.846, 6.296, 8.731], [5.629, 4.193, 10.02], [3.052, 7.99, 9.567], [7.577, 2.902, 8.821], [2.778, 8.308, 6.775], [7.2, 9.431, 4.529], [8.182, 4.61, 10.54], [8.975, 5.5, 4.457], [4.706, 6.9, 0.635], [6.253, 9.895, 7.004], [3.801, 3.737, 4.906], [6.97, 0.368, 9.325], [6.931, 7.422, 6.417], [6.368, 4.706, 7.517], [2.596, 10.028, 0.655], [0.253, 8.929, 1.035], [8.381, 8.091, 8.513], [1.522, 2.469, 7.178], [8.599, 5.62, 7.471], [3.175, 1.977, 9.957], [2.899, 5.023, 0.164], [7.166, 5.569, 2.035], [0.712, 0.733, 1.842], [4.394, 1.91, 3.098]], "Si": [[6.321, 8.923, 5.773], [1.419, 9.961, 1.728], [0.509, 3.751, 7.422], [7.033, 3.5, 10.334], [5.076, 4.696, 8.598], [7.23, 2.431, 4.969], [0.388, 10.663, 8.609], [10.555, 3.871, 2.087], [8.387, 5.716, 1.041], [3.493, 5.99, 1.293], [8.499, 7.229, 7.198], [4.562, 7.433, 9.835], [7.827, 10.635, 3.653], [4.243, 2.211, 4.694], [8.172, 4.015, 7.568], [3.666, 7.57, 5.718]]}}, "structure_relaxed_by_dft": {"cubic_cell_side_angstrom": 10.688, "positions_angstrom": {"Al": [[5.545, 1.577, 1.932], [4.197, 5.284, 4.297], [9.207, 8.788, 1.614], [2.557, 9.25, 8.202], [7.245, 0.513, 0.471], [0.086, 5.124, 4.597], [10.576, 1.72, 0.487], [2.666, 2.858, 8.6], [7.645, 8.295, 10.042], [7.437, 4.994, 3.618], [6.014, 5.887, 6.242], [3.668, 0.422, 10.447], [1.247, 4.913, 10.337], [10.355, 1.084, 3.316], [5.703, 10.076, 8.613], [1.659, 1.102, 5.982], [9.452, 7.264, 4.366], [1.33, 7.928, 10.485], [1.806, 7.551, 3.254], [8.473, 1.242, 8.912]], "O": [[9.272, 10.35, 2.916], [0.525, 3.492, 0.606], [8.905, 1.347, 10.638], [9.748, 5.23, 1.784], [3.276, 1.154, 5.422], [3.951, 3.798, 7.958], [0.454, 6.804, 4.08], [3.052, 6.927, 4.338], [8.77, 7.857, 2.957], [4.022, 5.245, 2.585], [0.535, 6.446, 10.182], [6.046, 5.503, 4.564], [2.264, 7.089, 1.597], [9.76, 2.448, 2.292], [0.521, 4.758, 6.206], [9.425, 7.791, 6.028], [5.217, 0.429, 0.61], [5.85, 8.497, 9.605], [5.751, 1.94, 5.348], [1.526, 10.63, 7.379], [4.299, 6.128, 6.184], [7.251, 3.274, 3.606], [0.428, 1.173, 4.81], [6.721, 2.397, 0.769], [8.01, 9.568, 0.525], [6.914, 0.492, 2.422], [0.658, 1.061, 9.74], [0.935, 9.165, 9.13], [9.693, 3.37, 7.908], [8.196, 1.13, 4.685], [1.357, 4.144, 8.774], [0.771, 4.122, 3.364], [7.921, 3.271, 6.153], [9.577, 0.233, 8.04], [4.883, 8.492, 5.199], [1.697, 9.293, 3.161], [3.966, 10.273, 8.828], [8.525, 7.198, 0.406], [4.84, 6.299, 8.725], [5.62, 4.204, 10.015], [3.038, 7.981, 9.569], [7.562, 2.903, 8.815], [2.777, 8.289, 6.786], [7.192, 9.431, 4.528], [8.179, 4.61, 10.521], [8.97, 5.495, 4.449], [4.701, 6.894, 0.642], [6.232, 9.889, 7.002], [3.8, 3.734, 4.919], [6.965, 0.371, 9.316], [6.93, 7.423, 6.409], [6.37, 4.709, 7.517], [2.601, 10.018, 0.658], [0.258, 8.917, 1.032], [8.377, 8.096, 8.51], [1.516, 2.463, 7.168], [8.591, 5.627, 7.465], [3.17, 1.966, 9.94], [2.899, 5.011, 0.159], [7.168, 5.565, 2.024], [0.709, 0.732, 1.837], [4.386, 1.917, 3.092]], "Si": [[6.313, 8.92, 5.769], [1.42, 9.951, 1.727], [0.506, 3.749, 7.419], [7.021, 3.504, 10.327], [5.064, 4.696, 8.589], [7.232, 2.43, 4.96], [0.378, 10.653, 8.595], [10.547, 3.861, 2.087], [8.391, 5.716, 1.032], [3.493, 5.974, 1.297], [8.5, 7.236, 7.191], [4.555, 7.433, 9.834], [7.827, 10.626, 3.648], [4.24, 2.208, 4.691], [8.155, 4.02, 7.565], [3.658, 7.555, 5.72]]}}, "run_times": ["melt and quench on the learned potential PET-MAD-S 1.6 (with VASP's single points, to correct its pressure), 5 runs (98 atoms): 3,526 to 5,509 s each on 4 vCPUs (AMD EPYC, Intel Xeon).", "r²SCAN+rVV10 relaxation in VASP, 6 runs (98 to 103 atoms): 179 to 412 s each on 16 vCPUs (AMD EPYC, Intel Xeon).", "r²SCAN response to a field in VASP, 4 runs (98 to 103 atoms): 482 to 956 s each on 16 vCPUs (AMD EPYC, Intel Xeon).", "r²SCAN+rVV10 force constants in VASP, 4 runs (98 to 103 atoms): 470 to 578 s each on 16 vCPUs (AMD EPYC).", "r²SCAN+rVV10 elastic constants in VASP, 6 runs (98 to 103 atoms): 525 to 834 s each on 16 vCPUs (AMD EPYC).", "HSE06 levels in VASP, 4 runs (98 to 103 atoms): 80 to 139 s each on 16 vCPUs (AMD EPYC, Intel Xeon).", "r²SCAN optical spectrum in VASP, 4 runs (98 to 103 atoms): 331 to 676 s each on 16 vCPUs (AMD EPYC, Intel Xeon).", "melt and quench on the learned potential PET-MAD-S 1.6 (103 atoms): 5,330 s on 4 vCPUs (AMD EPYC)."]}